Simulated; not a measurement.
{"formula": "CsTa3O6(SeO3)2", "space_group": "P-3m1", "property": "orbital make-up of the electronic states", "method": {"name": "r²SCAN, with Löwdin's projections of the states", "program": "our DFT code", "known_error": "In our tests on 61 crystals, our DFT code and VASP agreed within 0.05 eV on a centre and 1 point on a share nine times in ten, but another choice of orbitals often changes a share by 10 to 60% of itself, and typically moves a centre by 0.1 eV, or by 0.3 for an early metal's d and 0.7 for a metal's p."}, "notes": ["Our DFT code projects the states on free atoms' orbitals, made orthogonal by Löwdin's method, and our own script averages over energy, so counts and shares are approximate.", "A shell's centre is the mean energy of the middle 80% of its filled states, over all its element's atoms, and its marks are the means around their 10% and 90% points. Its count includes its share of the bonds, so a formally empty shell has one too.", "What a shell has below the lowest energy that is counted, as in the 2s bands of N, O and F, is left out, so its count can be short.", "Energies are from the valence-band top, and states are counted down to −12 eV, or −17 for Cs 5p. A shell may have gaps between its marks, so its centre is a mean and needn't be a level. Weight in a distant band can pull a mark far out, and the centre too.", "The shares of the highest filled and the lowest empty state are means over any states that are degenerate with them. Those within 0.3 eV can differ, since a flatter band nearby can outweigh that state.", "The rest of the states lies in shells that aren't named, such as most elements' outer s, or in no orbital, as between the atoms. Most metals' empty p shells aren't projected on, so their neighbours' counts and shares take in part of that weight.", "The empty d shell of Cs isn't projected on, so the other atoms' shares take in part of that weight.", "These states are calculated without spin–orbit coupling, which would split Cs 5p, Se 4p and Ta 5d.", "The remaining notes are on the crystal's structure and ground state.", "In a wide-gap oxide of Ti, V, Nb, Ta, Mo or W, the gap in r²SCAN is typically 0 to 15% below the measured edge of absorption, by our tests."], "structure": {"cell": {"a": 5.549, "c": 10.662}, "sites": [["Cs", "1a", 0, 0, 0], ["Ta", "1b", 0, 0, 0.5], ["Ta", "2d", "1/3", "2/3", 0.3016], ["Se", "2d", "1/3", "2/3", 0.7501], ["O", "6i", 0.1658, 0.8342, 0.3918], ["O", "6i", 0.4925, 0.5075, 0.8233]], "relaxed_in": "r²SCAN", "starting_structure": "a measured one from the Crystallography Open Database"}, "values": {"filled_shells": {"Cs 5p": {"electrons_per_atom": 6.0, "centre_eV": -5.6, "lower_mark_eV": -5.9, "upper_mark_eV": -4.9}, "Ta 5d": {"electrons_per_atom": 2.3, "centre_eV": -3.76, "lower_mark_eV": -5.7, "upper_mark_eV": -1.9}, "Se 4p": {"electrons_per_atom": 2.1, "centre_eV": -4.72, "lower_mark_eV": -5.9, "upper_mark_eV": -0.8}, "O 2p": {"electrons_per_atom": 4.9, "centre_eV": -2.46, "lower_mark_eV": -5.4, "upper_mark_eV": -0.5}}, "shares_within_0.3_eV_of_the_valence_band_top_percent": {"O 2p": 98, "the rest": 1}, "shares_within_0.3_eV_of_the_conduction_band_bottom_percent": {"Ta 5d": 90, "O 2p": 4, "Se 4p": 4, "the rest": 3}, "shares_of_the_highest_filled_state_percent": {"O 2p": 100}, "shares_of_the_lowest_empty_state_percent": {"Ta 5d": 88, "Se 4p": 4, "O 2p": 3, "the rest": 5}}, "ground_state": {"method": "r²SCAN", "program": "our DFT code", "energy_above_hull_meV_per_atom": 0, "magnetic_order": "none"}, "notes_on_the_results": {"notes": ["Cs 5p nowhere holds most of the states, so it has no band of its own."]}, "run_times": {"this_property": ["Our DFT code, r²SCAN single point with density of states (18 atoms, 75 k-points, 864-point k-mesh for the density of states): 20 s on 16 vCPUs (AMD EPYC)."]}}